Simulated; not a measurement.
{"formula": "Ru2SbAs3", "space_group": "Pm", "property": "effective masses", "method": {"name": "r²SCAN without spin–orbit coupling or phonons, as the bare bands' conductivity masses, averaged over each edge's carriers at 300 K", "program": "The DFT code and BoltzTraP2 26.3.1", "known_error": "We have no test on the edges of a gap that may lie between d levels, whose masses depend strongly on the functional."}, "notes": ["A carrier's mass is the harmonic mean over directions.", "The distance to the next band is the least at one k-point, among the states within 0.1 eV of the edge.", "Coordinates of k are in the reciprocal axes of the conventional cell."], "caution": "Some of these results are doubtful; see the notes after them.", "structure": {"cell": {"a": 5.574, "b": 3.062, "c": 6.343, "beta": 91.31}, "sites": [["Ru", "1a", 0, 0, 0], ["Ru", "1b", 0.4808, 0.5, 0.5174], ["Sb", "1a", 0.8241, 0, 0.3741], ["As", "1a", 0.1773, 0, 0.6515], ["As", "1b", 0.3205, 0.5, 0.1421], ["As", "1b", 0.6666, 0.5, 0.8766]], "relaxed_in": "r²SCAN", "starting_structure": "a calculated one from the Open Quantum Materials Database"}, "values": {"electron_mass_mₑ": 0.76, "electron_masses_by_direction_mₑ": {"at 15° from the normal to the bc plane": 0.48, "along b": 0.68, "at 15° from c": 2.4}, "electron_density_of_states_mass_mₑ": 1.5, "effective_density_of_conduction_states_at_300_K_per_cm3": 4.8e+19, "conduction_bottom_at": "near k = (0, 0.25, 0)", "distance_to_the_next_conduction_band_eV": 0.41, "hole_mass_mₑ": 0.43, "hole_masses_by_direction_mₑ": {"at 7° from [10−1]": 0.28, "along b": 0.54, "along [101]": 0.6}, "hole_density_of_states_mass_mₑ": 0.89, "effective_density_of_valence_states_at_300_K_per_cm3": 2.1e+19, "valence_top_at": "near k = (0.5, 0.15, −0.5)", "distance_to_the_next_valence_band_eV": 0.28}, "ground_state": {"method": "r²SCAN", "program": "dft", "energy_above_hull_meV_per_atom": 41, "magnetic_order": "none"}, "notes_on_the_results": {"notes": ["The valence band comes within 0.02 eV of its top at the zone-boundary point k = (0.5, 0.5, −0.5) too.", "HSE06 puts a band edge in another valley, so the masses may differ from these.", "The gap of these bands, 0.32 eV, is well under HSE06's with spin–orbit coupling, 0.64, but HSE06 can overstate the gaps of such compounds, so either may be the nearer.", "The remaining notes are on the crystal's structure and ground state.", "In r²SCAN, a gap as narrow as this crystal's is often half the real one, or less."]}, "run_times": {"this_property": ["r²SCAN single point with band energies, 4 runs (6 atoms, 210 k-points): from 9 s (bands at 2 k-points) to 44 s (bands at 291 k-points) on 4 vCPUs (AMD EPYC), summing to 1.9 min.", "r²SCAN single point with band energies, 2 runs (6 atoms, 210 k-points, bands at 320 k-points): 13 to 14 s each on 16 vCPUs (AMD EPYC).", "BoltzTraP2, band interpolation and Boltzmann transport (6 atoms, 4 bands, 653 irreducible k-points): 9 s on 4 vCPUs (Intel Xeon).", "Together these used 15 vCPU-minutes."]}}